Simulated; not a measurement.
{"formula": "Bi3InSn2Se8", "space_group": "C2/m", "property": "point defect", "of": {"defect": "Bi on In's site"}, "method": {"name": "DD-RSH-CAM supercell at one k-point, with the atoms held where r²SCAN+rVV10 left them after a search in PBEsol, and corrected for its size", "program": "VASP 6.6.1, with our DFT code for the band gap and the permittivities, and pydefect 0.10.1 for the correction", "known_error": "This sort of defect wasn't checked systematically, but donors' levels deeper than 0.1 eV were 0.4 eV from measured ones on average, and anion vacancies' 0.2 eV."}, "notes": ["Charges from +2 to 0 were calculated, in a supercell of 70 atoms whose images lie 12.4 Å apart. There, at one mean-value k-point, away from Γ, VASP relaxed ten defect structures with PBEsol, and then, with r²SCAN+rVV10, the best at each charge that the defect held. A relaxation stops, often at its first step in the second functional, once it is predicted to gain under 4 meV more in the first or 8 meV in the second, and that gain is counted. One that runs out of steps may have up to 50 meV left. The size correction (after Kumagai and Oba) uses a static permittivity of 26 to 69 by axis.", "Only the nearest neighbours are listed, so longer bonds may be left out.", "The remaining notes are on the crystal's structure and ground state.", "Without spin–orbit coupling, the gap in r²SCAN+rVV10 of a compound of Pb, Bi or Po can be far wider than the real one, as it is in PbTe and Bi₂Te₃.", "With spin–orbit coupling a gap in r²SCAN+rVV10 is usually too narrow, so it needn't be nearer the real one than the gap without."], "caution": "Some of these results are doubtful; see the notes after them.", "values": {"host_band_gap_eV": 0.6, "stable_charges": [0], "further_charges_may_be_stable": true, "transition_levels": []}, "structure": {"cell": {"a": 13.636, "b": 4.123, "c": 15.429, "beta": 114.09}, "sites": [["Bi", "2a", 0, 0, 0], ["Bi", "4i", 0.3495, 0, 0.1396], ["In", "2d", 0, 0.5, 0.5], ["Sn", "4i", 0.2819, 0, 0.6428], ["Se", "4i", 0.0028, 0, 0.1918], ["Se", "4i", 0.1184, 0, 0.4648], ["Se", "4i", 0.3354, 0, 0.9365], ["Se", "4i", 0.3397, 0, 0.3209]], "relaxed_in": "r²SCAN+rVV10", "starting_structure": "a calculated one from the Open Quantum Materials Database"}, "ground_state": {"method": "r²SCAN+rVV10", "program": "our DFT code", "energy_above_hull_meV_per_atom": 8, "magnetic_order": "none"}, "notes_on_the_results": {"notes": ["VASP then ran DD-RSH-CAM on one of the defect's structures and on the perfect cell, with the atoms held. Those are the states that were stable in r²SCAN or might become so, and the hybrid hasn't tested any other charge. The valence-band top is the perfect cell's highest level, moved by r²SCAN's step from its k-point to the true top, and the gap of 0.6 eV is DD-RSH-CAM's by our DFT code. Spin–orbit coupling is left out, and may narrow that gap by up to about 1 eV. DD-RSH-CAM's share of exact exchange falls from 100% at short range to 7% at long range, which is the inverse of the crystal's electronic permittivity, and is half way between at 0.4 Å.", "The defect is neutral at every Fermi level, with no level found in the gap. No positive state was found to be stable in the gap. No negative state was found to be stable in the gap.", "Counting from the valence-band top, the study from r²SCAN+rVV10's energies, in HSE06's gap of 0.7 eV, has no level in the gap.", "At a charge of 0, it has 6 Se at 2.88 to 2.94 Å, where In had 6 Se at 2.74 to 2.80 Å.", "No run was made at a negative charge, since the search stops where PBEsol shows no level of the defect's own for more electrons, so such a state isn't ruled out.", "The remaining notes are on the crystal's structure and ground state.", "Spin–orbit coupling takes the ground state's density of states at the Fermi level from 0.00 to 0.03 per eV per atom."]}, "run_times": {"this_property": ["Our DFT code, r²SCAN DFPT permittivity and Born charges with their ground state (14 atoms, 135 k-points, 270-point k-mesh for the density and further k-points of its own for the field's response): 10 s on one H100 GPU.", "Our DFT code, RPA@r²SCAN dielectric matrix at one q-point with its ground state (14 atoms, 3 k-points, 1,652 empty bands, 150 eV screening cutoff): 57 s on 16 vCPUs (AMD EPYC).", "Our DFT code, DD-RSH-CAM single point (14 atoms, 40 k-points): 2.7 min on 32 vCPUs (AMD EPYC).", "Our DFT code, DD-RSH-CAM's screened stand-in single point with band energies (14 atoms, 40 k-points, bands at 4 k-points): 4.2 min on 32 vCPUs (Intel Xeon).", "Our DFT code, r²SCAN single point (14 atoms, 36 k-points): 12 s on 4 vCPUs (AMD EPYC).", "Our DFT code, r²SCAN single point (14 atoms, 135 k-points): 10 s on 16 vCPUs (Intel Xeon).", "Our DFT code, r²SCAN single point with band energies, 3 runs (14 atoms, 80 k-points): from 26 s (bands at 10 k-points) to 75 s (bands at 98 k-points) on 4 vCPUs (Intel Xeon), summing to 2.2 min.", "Our DFT code, r²SCAN single point with band energies, 3 runs (14 atoms): from 7 s (64 k-points, bands at 4 k-points) to 15 s (80 k-points, bands at 10 k-points) on 16 vCPUs, summing to 32 s.", "Our DFT code, HSE06 single point with band energies (14 atoms, 40 k-points, bands at 4 k-points): 3.2 min on 32 vCPUs (AMD EPYC).", "Our DFT code, r²SCAN DFPT Γ-point phonons, permittivity and Born charges with their ground state (14 atoms, 135 k-points, 270-point k-mesh for the density and further k-points of its own for the field's response): 5.9 min on 16 vCPUs (AMD EPYC).", "pydefect, finite-size charge corrections, 5 runs: 2 s each on 4 vCPUs, summing to 10 s.", "Its runs, timed or not, include those on the perfect crystal, and the semilocal search for the defect's structures."]}}